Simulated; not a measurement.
{"step": "Ti(N(CH3)2)3(Cp)* → Ti(N(CH3)2)3* + (Cp)*", "covered_by": "H*, 24 in the cell, or 13.2 a nm²", "abbreviations": {"Cp": "cyclopentadienyl, C5H5"}, "face": "C54-TiSi₂(111)", "about": "Part of a network of reactions for the thermal atomic layer deposition of TiSi2 on itself. The slab was cut from the crystal at rev-vdW-DF2's lattice (a = 4.805, b = 8.267, c = 8.541 Å), and is 6.9 Å thick, with its lowest 42% of atoms held and Si outermost. In rev-vdW-DF2 it had the lowest surface energy of 26 endings of 9 low-index faces that aren't polar, each in its smallest cell, at chemical potentials midway between those of the film's equilibria with its two neighbouring solids. In rev-vdW-DF2's tests of this slab with Cl, CO and an adatom, a finer k-mesh than the energies' moved an energy of adsorption by up to 0.01 eV (1.1%), a wider cell (where the site was the same) by 0.006 eV (0.5%), and more held layers by 0.04 eV (3.5%), where the percentages are of those energies' mean size. The film is taken to be this form of the crystal, though it may grow in another, or be amorphous.", "method": "Plane-wave PAW DFT in our DFT code. rev-vdW-DF2 made the structures and vibrations, from starts that learned potentials proposed, and r²SCAN+rVV10, optB88-vdW and RPBE are single points on those structures. optB88-vdW is close kin to rev-vdW-DF2, so their agreement shows little. RPBE has no dispersion, so it binds large fragments too weakly, to the slab and to each other. A star marks what is adsorbed. Energies are electronic, with no zero-point energy unless they say so. PET-MAD ran with D3 dispersion. The slab is Ti32Si64, with its lowest 40 atoms held, in a cell of 1.82 nm² by 27.5 Å, with a dipole correction. Its k-mesh is 2×2 shifted for structures and 2×2 shifted for energies, which are extrapolated from a Gaussian smearing of 0.2 eV. Each energy had a search for lower electronic states. rev-vdW-DF2's also tested for a magnet, and the other methods have spin only where it found one. In a bond or a structure the slab's atoms are marked (s) and the layer's (l), and z is from the slab's highest atom under the layer alone. Atoms count as bonded within 1.22 times the sum of their covalent radii plus 0.1 Å, and hollows of different stacking aren't told apart. Wavenumbers are with the slab held still, so by the reduced mass the stretch of a bond to one of its atoms is too low, by up to about half where that atom is much the lighter. The layer is held still too, so the stretch of a heavy atom's bond to one of its light atoms can be several times too low. The layer's copies are spectators, and whatever the equation names is added to them. Every structure has that same count, which stay whole on the slab but are arranged anew, and its energy is taken against the layer alone, as its own search arranged it, which needn't be the lowest way. What is added can squeeze the spectators into the rest of a small cell, which can cost more than on a wide face at this coverage. Only a metal atom that is added, bare or in a complex, may bond to spectators, and not if one of its ligands is their like. Any other bond to one counts as another species, and so as another step. Whether such a layer would form, or last at a process's temperature, isn't tested here. Each reactant and product is at its lowest found, in a cell of its own with the whole layer. But Ti(N(CH3)2)3(Cp)* was sought by landing the free molecule, so a lower form may lie behind a barrier. A path may pass through such a form, and the values still count from the given one.", "the_layer_alone_in_rev-vdW-DF2": {"copies_by_their_bonds": {"H to 1 Si and 1 Ti": 18, "H to 1 Si": 5, "H to 1 Si and 2 Ti": 1}, "it_rebuilds_the_face": "It moves atoms of the slab by up to about 1.4 Å."}, "search": "The learned potential PET-MAD began 32 scans, tried tops in 128 further arrangements of the spectators, and refined the lowest. DFT tried 2 of its lowest paths, and a lower one may exist. Moves between sites, of the spectators too, are taken to be faster than the step.", "known_errors": ["Against 15 barriers of small molecules on Ru, Rh, Ir and NiAl, derived from measurements (three are those of functionals that match molecular beams, one of them RPBE), the mean absolute error was 0.41 eV (46% of the mean size) in rev-vdW-DF2, 0.50 (55%) in r²SCAN+rVV10, 0.35 (39%) in optB88-vdW and 0.16 (18%) in RPBE. On average rev-vdW-DF2 put the 7 from the gas 0.56 eV (77%) too low, the 5 splittings on the surface 0.29 eV (31%) too low and the 3 recombinations 0.28 eV (22%) too high. In rev-vdW-DF2, 29 differences between them of over 0.2 eV (0.87 on average) were 58% off, and 86% had the right sign. So rev-vdW-DF2 missed our pass mark (0.2 eV and 25%, with differences under 50% off and 85% right in sign). RPBE met it. Trends between faces are barely tested. No measured case had a halogen, a precursor or a large ligand, or was on Mo or a silicide.", "In all 26 whole reactions that were checked against tabulated enthalpies (of metal halides, carbonyls and RuO₄), all four methods put the way from the gaseous precursor to the film too far uphill, by a mean 1.6 to 1.9 eV a molecule (47% to 57% of the mean size). Their spread doesn't show this error, and how it's shared among the steps is unknown.", "That check is of clean faces. Among spectators only two values were checked, water's binding among O on Ru and CO's barrier to burning among O on Rh (with 0.44 of a layer, against the measured 0.5), and the mean absolute error was 0.18 eV (20% of the mean size) in rev-vdW-DF2, 0.33 (37%) in r²SCAN+rVV10, 0.18 (21%) in optB88-vdW and 0.27 (30%) in RPBE. These are too few for a pass.", "A lower arrangement may exist. A fragment that is no step's reactant has seldom had such a start.", "Of 161 random states and tops on covered faces, a search twice as long from another seed found one lower by over 0.1 eV for 29 (18%), by 1.12 eV at most, and only a higher one for 25. It found one for 1 of the 2 that had none.", "In 14 random cases with no spin in the narrower cells, VASP's r²SCAN+rVV10 gave the saddles' heights over their two ends within 0.008 eV of this program's on average (1.0% of their mean size), and 0.04 eV at worst."], "outcome": "The top is a saddle that was converged on DFT's forces, with a negative curvature along its mode. DFT relaxations from its two sides gave the structures before and after it. Those could stop at 0.05 eV/Å, so either may be a shelf and no true minimum.", "top_above_the_reactants_eV": {"covered": {"rev-vdW-DF2": 1.55, "r²SCAN+rVV10": 1.47, "optB88-vdW": 1.74, "RPBE": 2.09, "range": "0.62 eV, 36% of their mean size (0.27 eV without RPBE)"}, "clean": {"rev-vdW-DF2": 1.17, "r²SCAN+rVV10": 1.27, "optB88-vdW": 1.17, "RPBE": 1.32}}, "top_above_the_free_molecule_eV": {"covered": {"r²SCAN+rVV10": 0.73, "optB88-vdW": 0.8, "RPBE": 2.52, "signs": "agree"}, "clean": {"rev-vdW-DF2": -0.07, "r²SCAN+rVV10": -0.09, "optB88-vdW": -0.21, "RPBE": 1.8}}, "rise_of_the_top_from_the_clean_face_eV": {"r²SCAN+rVV10": 0.82, "optB88-vdW": 1.01, "RPBE": 0.72, "signs": "agree"}, "rates": {"about": "By transition-state theory, at kT/h over the highest in free energy of the top and the two sides, with no tunnelling, diffusion or count of equivalent paths. Where two fragments meet, a constant is per site, and is to be multiplied by both coverages. The adsorbate's atoms vibrate harmonically on a rigid slab, with imaginary modes and those under 50 cm⁻¹ raised to that, which understates the entropy of what is loosely bound. They leave out the layer's own vibrations and the entropy of its arrangements. The products apart have no energy here, so no rise to them is counted.", "°C": [200, 300, 400], "forward": {"rev-vdW-DF2_zero_point_change_to_the_top_eV": -0.04, "rev-vdW-DF2_prefactor_over_the_top_at_300_°C_per_s": "6.2e+12", "log10_rate_constant_per_s": {"rev-vdW-DF2": [-3.4, -0.5, 1.5], "r²SCAN+rVV10": [-2.5, 0.2, 2.1], "optB88-vdW": [-5.4, -2.1, 0.1], "RPBE": [-9.2, -5.3, -2.6], "range": [6.7, 5.5, 4.7], "range_without_RPBE": [2.9, 2.3, 2.0]}}, "from_the_gas": {"about": "Of an ideal gas that is trapped at every collision, and then either leaves or takes this step, on 15 sites a nm². It assumes a free way to where the path begins, which may be a ready hole in the layer, so the real chance may be orders of magnitude lower.", "collisions_per_site_and_s_at_10_Pa": [5200.0, 4700.0, 4300.0], "log10_chance_per_collision_if_the_way_in_is_free": {"rev-vdW-DF2": [-14.5, -12.8, -11.6], "r²SCAN+rVV10": [-13.5, -12.0, -10.8], "optB88-vdW": [-14.2, -12.6, -11.4], "RPBE": [-32.5, -27.7, -24.2], "range": [19.0, 15.7, 13.4], "range_without_RPBE": [1.0, 0.8, 0.8]}}}, "in_rev-vdW-DF2": {"apart": {"Ti(N(CH3)2)3(Cp)*": "it lies clear of the slab"}, "along_the_path": {"before": {"eV_against_the_top_on_the_structures_mesh": -1.33, "parting_Ti1–C29_Å": 2.43, "bonded": "it lies clear of the slab"}, "top": {"eV_against_the_top_on_the_structures_mesh": 0.0, "parting_Ti1–C29_Å": 2.88, "bonded": "C to 1 Si"}, "after": {"eV_against_the_top_on_the_structures_mesh": -0.66, "parting_Ti1–C29_Å": 5.06, "bonded": "C to 1 Si; Ti to a spectator's H"}}, "at_the_top": {"bonds_to_the_slab_Å": {"C29–Si(s)": [2.4]}, "own_bonds_Å": {"Ti1–N6": 1.88, "C2–N6": 1.45, "N6–C7": 1.46, "Ti1–N15": 1.91, "C11–N15": 1.46, "N15–C16": 1.46, "Ti1–N24": 1.89, "C20–N24": 1.46, "N24–C25": 1.45, "C29–C31": 1.44, "C31–C33": 1.4, "C33–C35": 1.42, "C29–C37": 1.44, "C35–C37": 1.4}, "bader_charge_e": 0.2, "bader_charges_e": {"Ti1": 1.86, "C2": 0.34, "N6": -1.09, "C7": 0.31, "C11": 0.32, "N15": -1.1, "C16": 0.34, "C20": 0.32, "N24": -1.08, "C25": 0.35, "C29": -0.29, "C31": -0.09, "C33": -0.05, "C35": -0.05, "C37": -0.1}, "work_function_eV": {"the_layer_alone": 4.57, "with_it": 3.6}, "wavenumbers_cm-1": "73i 31 42 43 50 52 71 74 83 91 94 105 121 127 131 139 163 168 175 190 192 200 207 212 246 253 276 314 318 329 348 366 373 525 555 578 587 589 695 713 803 813 820 866 869 929 937 945 978 982 1026 1030 1037 1038 1046 1050 1053 1053 1097 1102 1103 1113 1119 1133 1144 1223 1235 1237 1239 1325 1331 1379 1382 1384 1402 1403 1404 1408 1410 1412 1421 1427 1431 1433 1435 1436 1442 1450 1452 1453 1457 2873 2874 2877 2880 2882 2886 2913 2918 2918 2921 2926 2944 2975 2981 3010 3031 3034 3039 3064 3101 3112 3120 3129", "to_the_nearest_spectators_Å": ["H30–H(l) 2.16", "Ti1–H(l) 2.21", "H30–H(l) 2.23"], "structure_Å": "Ti1 0.00 0.00 3.22; C2 -2.83 1.12 3.00; H3 -3.24 1.81 3.76; H4 -3.30 1.37 2.03; H5 -3.12 0.10 3.27; N6 -1.38 1.24 2.93; C7 -0.95 2.59 2.55; H8 -1.36 3.34 3.25; H9 0.14 2.68 2.56; H10 -1.30 2.84 1.53; C11 -1.84 -2.35 3.10; H12 -1.46 -3.36 2.83; H13 -2.13 -1.84 2.18; H14 -2.75 -2.49 3.71; N15 -0.83 -1.60 3.85; C16 -0.61 -2.24 5.14; H17 -0.22 -3.27 5.01; H18 -1.56 -2.32 5.70; H19 0.10 -1.67 5.75; C20 2.08 -0.18 5.15; H21 2.18 -1.09 4.53; H22 3.01 0.40 5.03; H23 1.99 -0.49 6.21; N24 0.93 0.61 4.74; C25 0.78 1.82 5.52; H26 -0.10 2.39 5.20; H27 1.68 2.47 5.42; H28 0.67 1.58 6.60; C29 2.33 1.03 1.87; H30 1.32 1.04 1.44; C31 2.97 2.12 2.55; H32 2.56 3.12 2.69; C33 4.23 1.68 2.97; H34 4.99 2.29 3.45; C35 4.38 0.32 2.59; H36 5.27 -0.29 2.74; C37 3.22 -0.10 1.93; H38 3.05 -1.08 1.48; Si(s) 3.15 1.92 -0.20; H(l) 1.60 -0.40 -0.14; H(l) -0.42 -0.97 1.28; H(l) -0.37 0.98 -0.01"}}, "notes": ["Ti(N(CH3)2)3(Cp)* is bound differently on the clean face (N to 1 Si), so the two faces' values are of unlike states.", "The two faces' tops are bound in unlike ways, so their difference includes a change of path.", "In RPBE the reactant lies above the free molecule at this structure, so barriers and rates from that state mean little there."], "doubts": ["Some of these results are doubtful; see the notes after them."], "notes_on_the_results": {"doubts": ["Ti(N(CH3)2)3(Cp)*, with the layer, moves an atom of the slab by about 1.33 Å, so it doesn't simply lie on the face as that was cut.", "The top, with the layer, moves an atom of the slab by about 1.36 Å, so it doesn't simply lie on the face as that was cut."]}, "run_times": ["a search for a fragment's layers with the learned potential PET-MAD (139 atoms): 2,913 s on 16 vCPUs (AMD EPYC).", "anneals by molecular dynamics, and relaxations with a learned potential, and not DFT (120 atoms): 164 s on one shared H100.", "relaxations with a learned potential, and not DFT (120 atoms): 1 s on one shared H100.", "rev-vdW-DF2 relaxation of a slab in our DFT code, 5 runs (120 atoms): 75 to 132 s each on 16 vCPUs (AMD EPYC, Intel Xeon).", "rev-vdW-DF2 single point on a slab in our DFT code, with a search for lower electronic states, 6 runs (120 to 158 atoms): 47 to 266 s each on 16 vCPUs (AMD EPYC, Intel Xeon).", "a search for a fragment's poses with the learned potential PET-MAD (134 atoms): 1,696 s on 16 vCPUs (AMD EPYC).", "a search for a step's saddles with the learned potential PET-MAD, 2 runs (134 to 158 atoms): 4,069 to 5,924 s each on 16 vCPUs (AMD EPYC, Intel Xeon).", "a search for a fragment's poses among spectators with the learned potential PET-MAD (158 atoms): 1,324 s on 16 vCPUs (AMD EPYC).", "rev-vdW-DF2 search for a saddle and its ends in our DFT code, with the learned potential PET-MAD choosing the steps (158 atoms): 9,603 s on 16 vCPUs (Intel Xeon).", "r²SCAN+rVV10 single point on a slab in our DFT code, with a search for lower electronic states, 3 runs (120 to 158 atoms): 116 to 331 s each on 16 vCPUs (AMD EPYC, Intel Xeon).", "optB88-vdW single point on a slab in our DFT code, with a search for lower electronic states, 3 runs (120 to 158 atoms): 58 to 214 s each on 16 vCPUs (Intel Xeon).", "RPBE single point on a slab in our DFT code, with a search for lower electronic states, 3 runs (120 to 158 atoms): 38 to 74 s each on 16 vCPUs (Intel Xeon).", "rev-vdW-DF2 force constants of an adsorbate by finite differences in our DFT code, 7 runs (158 atoms): 690 to 2,606 s each on 16 vCPUs (AMD EPYC, Intel Xeon)."]}